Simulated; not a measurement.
{"formula": "Nd2CoMnO6", "space_group": "P2_1/c", "property": "band gap and magnetic moments under pressure", "method": {"name": "r²SCAN+U (U = 2.3 eV on Co and 1.7 eV on Mn), from cells of slightly less and more volume with the shape and atoms relaxed, at 0 K", "program": "our DFT code", "known_error": "In our tests of r²SCAN on nine mostly stiff crystals without moments, the gap's dE/d ln V was on average 1.0 eV from the measured one and its dE/dP 7 meV per GPa, though a soft crystal's error per GPa can be many times that, and those tests say nothing of a magnet's slopes; none of those tests used our PAW files with 4f in the core."}, "notes": ["With 4f held in the core, the band edges are those of the other electrons, and the real crystal may have a 4f level between them.", "The remaining notes are on the crystal's structure and ground state.", "Nd is calculated as trivalent, with its 4f electrons held in the core, so their moment and levels are left out. Its PAW file is pslibrary's, regenerated with an added f projector that was set by agreement with VASP.", "In our tests on oxides, the gap in r²SCAN with a U missed measured ones by 0.5 eV on average, and was about as often too wide as too narrow.", "r²SCAN+U can choose the wrong magnetic order, or give one to a crystal that really has none."], "caution": "Some of these results are doubtful; see the notes after them.", "values": {"gap_slope_with_pressure_meV_per_GPa": 3.8, "gap_slope_with_log_volume_eV": -0.65, "least_direct_gap_slope_with_log_volume_eV": null, "log_moment_slope_with_log_volume": 0.22, "hydrostatic_bulk_modulus_GPa": 173}, "structure": {"cell": {"a": 5.423, "b": 5.555, "c": 9.41, "beta": 125.07}, "sites": [["Nd", "4e", 0.2616, 0.0514, 0.7498], ["Co", "2a", 0, 0, 0], ["Mn", "2d", 0.5, 0, 0.5], ["O", "4e", 0.1773, 0.0195, 0.2594], ["O", "4e", 0.2617, 0.7007, 0.0423], ["O", "4e", 0.3471, 0.2198, 0.0451]], "relaxed_in": "r²SCAN+U (U = 2.3 eV on Co and 1.7 eV on Mn)", "starting_structure": "a calculated one from the Materials Project"}, "ground_state": {"method": "r²SCAN+U", "program": "our DFT code", "energy_above_hull_meV_per_atom": 0, "band_gap_eV": 1.7, "magnetic_order_without_4f_moments": "ferromagnetic"}, "notes_on_the_results": {"notes": ["With 2% less and more volume (steps of 0.02 in ln V), and the shape and atoms relaxed, in the same magnetic order, the pressure changes by +3.60 and −3.31 GPa, which is a bulk modulus of 173 GPa. Each 1% of volume changes a by 0.23%, b by 0.47% and c by 0.28%, and the angles too.", "The r²SCAN+U gap changes by +12 meV when squeezed and by −14 meV when stretched, so dE/d ln V is −0.65 eV and dE/dP is 3.8 meV per GPa.", "The least direct gap changes by +17 meV when squeezed and by −29 meV when stretched. Those make no single slope. The squeezed side alone gives a dE/d ln V of −0.85 eV and the stretched side −1.45, and neither counts as a result.", "The integral of the spin density's size, which is 0.64 μB per atom, changes by −0.42% when squeezed and by +0.46% when stretched, so d ln m/d ln V is 0.22. The net moment doesn't change.", "A slope of under 1 eV in the volume is within the method's error, so even its sign is unsure."]}, "run_times": {"this_property": ["Our DFT code, r²SCAN+U relaxation in a fixed cell, 7 runs (20 atoms, 180 k-points, spin-polarised): from 39 s (2 steps) to 77 s (4 steps) on 16 vCPUs (AMD EPYC), summing to 6.7 min.", "Our DFT code, r²SCAN+U single point with band energies, 3 runs (20 atoms, 180 k-points, spin-polarised): from 29 s to 37 s (both of those: bands at 68 k-points) on 16 vCPUs, summing to 1.7 min.", "Together these used 2.2 vCPU-hours."]}}